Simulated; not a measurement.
{"formula": "Zr6ON", "space_group": "R32", "property": "surface energy and work function", "of": {"face": "(0 0 0 1)", "terminations": ["3 Zr, with O at 1.30 Å, 3 Zr at 2.62 Å and N at 3.91 Å beneath it as cut", "O, with 3 Zr at 1.33 Å and N at 2.62 Å beneath it as cut"]}, "method": {"name": "r²SCAN on a slab", "program": "dft", "known_error": "In our r²SCAN tests, work functions were 0.2 eV too low on average and up to 0.7 (37 faces of 16 crystals), and five elements' mean surface energies within 21% of measurement; compounds' are untested."}, "notes": ["The surface stress is rough: in our test on one face of a metal, it went from 0.8 to 1.9 N/m with the mesh and the thickness.", "The cut breaks 32.5 Zr–Zr (3.17 to 3.27 Å) and 10.8 Zr–O (2.27 Å) bonds per nm², for the two new faces together.", "The slab's two sides differ, so its energy and stress are their means, and any pair of numbers is in the order of the terminations.", "The slab is bare and stoichiometric. A learned potential (PET-OMat) chose its cut and starting positions, from which r²SCAN relaxed it, with its middle held. A reconstruction may have been missed, and no other thickness was tried."], "structure": {"cell": {"a": 5.656, "c": 31.4}, "sites": [["Zr", "9d", 0.3411, 0, 0], ["Zr", "9e", 0.3487, 0, 0.5], ["Zr", "18f", 0.0031, 0.6561, 0.9164], ["O", "6c", 0, 0, 0.3746], ["N", "6c", 0, 0, 0.2087]], "relaxed_in": "r²SCAN", "starting_structure": "a calculated one, made by putting other elements into a structure from the Materials Project or the Crystallography Open Database and relaxing it with the learned potential PET-OMat", "slab": {"atoms": 16, "thickness_A": 10.5, "surface_cell": {"a": 5.66, "b": 5.66, "gamma": 120.0}}}, "values": {"mean_surface_energy_J_per_m2": 1.92, "work_function_eV": [4.3, 3.84], "mean_tensile_surface_stress_averaged_over_directions_N_per_m": 0.7, "outer_atoms_move_out_from_slab_middle_A": [{"Zr": -0.1}, {"O": -0.37}]}, "ground_state": {"method": "r²SCAN", "program": "dft", "energy_above_hull_meV_per_atom": 6, "magnetic_order": "none"}, "notes_on_the_results": {"notes": ["Another cut of this face gives 1.84 J/m², as the mean of its two sides.", "The remaining notes are on the crystal's structure and ground state.", "The crystal lies 6 meV per atom above another structure of this formula, one from Alexandria in space group P-31c."]}, "run_times": {"this_property": ["The learned potential PET-OMat, first guess at the structure, which DFT may not use (16 atoms): 10 s on 4 vCPUs (AMD EPYC).", "The learned potential PET-OMat, screening and relaxations of candidate slabs, 4 runs: from 49 s (at most 112 atoms, 1 face) to 3.3 min (at most 112 atoms, 14 faces) on 16 vCPUs, summing to 6.6 min.", "r²SCAN relaxation in a fixed cell, 2 runs (16 atoms, 49 k-points, cell with vacuum, 4 steps): 25 to 55 s each on 4 vCPUs.", "r²SCAN relaxation in a fixed cell (48 atoms, 28 k-points, cell with vacuum, 7 steps): 6.1 min on 16 vCPUs (Intel Xeon).", "r²SCAN single point, 4 runs (16 atoms): from 63 s (100 k-points, cell with vacuum) to 6.6 min (700 k-points) on 4 vCPUs (Intel Xeon), summing to 13 min.", "r²SCAN single point (48 atoms, 50 k-points, cell with vacuum): 2.4 min on 16 vCPUs (AMD EPYC).", "r²SCAN relaxation in a fixed cell, 2 runs (cell with vacuum, 7 steps): 10 min (112 atoms, 14 k-points) and 11 min (96 atoms, 16 k-points) on 16 vCPUs (Intel Xeon).", "r²SCAN single point, 4 runs: from 77 s (16 atoms, 800 k-points) to 6.3 min (112 atoms, 20 k-points, cell with vacuum) on 16 vCPUs, summing to 15 min.", "Together these used 15 vCPU-hours.", "These runs were for 5 cuts of its faces together."]}}